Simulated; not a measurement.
{"formula": "VW7", "space_group": "P4/mmm", "property": "orbital make-up of the electronic states", "method": {"name": "r²SCAN, with Löwdin's projections of the states", "program": "our DFT code", "known_error": "In our tests on 61 crystals, our DFT code and VASP agreed within 0.05 eV on a centre and 1 point on a share nine times in ten, but another choice of orbitals often changes a share by 10 to 60% of itself, and typically moves a centre by 0.1 eV, or by 0.3 for an early metal's d and 0.7 for a metal's p."}, "notes": ["Our DFT code projects the states on free atoms' orbitals, made orthogonal by Löwdin's method, and our own script averages over energy, so counts and shares are approximate.", "A shell's centre is the mean energy of the middle 80% of its filled states, over all its element's atoms, and its marks are the means around their 10% and 90% points. Its count includes its share of the bonds, so a formally empty shell has one too.", "Energies are from the Fermi level, and states are counted down to −17 eV. A shell may have gaps between its marks, so its centre is a mean and needn't be a level. Weight in a distant band can pull a mark far out, and the centre too.", "Densities of states are of both spins, and are converged to about 5%, except beside narrow peaks and in dips. Those at the Fermi level are averaged over about 0.1 eV, so beside a steep edge they take in its tail.", "The rest of the states lies in shells that aren't named, such as most elements' outer s, or in no orbital, as between the atoms. Most metals' empty p shells aren't projected on, so their neighbours' counts and shares take in part of that weight.", "These states are calculated without spin–orbit coupling, which would split W 5d."], "values": {"filled_shells": {"V 3d": {"electrons_per_atom": 3.9, "centre_eV": -1.97, "lower_mark_eV": -4.4, "upper_mark_eV": -0.7}, "W 5d": {"electrons_per_atom": 4.9, "centre_eV": -3.0, "lower_mark_eV": -5.2, "upper_mark_eV": -1.2}}, "states_at_the_fermi_level_per_eV_per_atom": 0.36, "mean_states_per_eV_per_atom_in_ranges_from_the_fermi_level": {"−1.5 to 0 eV": 0.7, "−0.3 to 0 eV": 0.34, "0 to 0.3 eV": 0.37, "0 to 1.5 eV": 0.61}, "shares_at_the_fermi_level_percent": {"W 5d": 64, "V 3d": 17, "the rest": 19}, "states_at_the_fermi_level_per_eV_per_atom_of_its_element": {"V 3d": 0.5, "W 5d": 0.26}}, "structure": {"cell": {"a": 4.449, "c": 6.296}, "sites": [["V", "1a", 0, 0, 0], ["W", "1b", 0, 0, 0.5], ["W", "1c", 0.5, 0.5, 0], ["W", "1d", 0.5, 0.5, 0.5], ["W", "4i", 0, 0.5, 0.2473]], "relaxed_in": "r²SCAN", "starting_structure": "a calculated one from the Open Quantum Materials Database"}, "ground_state": {"method": "r²SCAN", "program": "our DFT code", "energy_above_hull_meV_per_atom": 0, "magnetic_order": "none"}, "notes_on_the_results": {"notes": ["Within 1.5 eV of the Fermi level the density of states, per eV and atom and averaged over about 0.1 eV, is highest (1.39) at the lower end of that range. Within 1.5 eV of the Fermi level it is lowest (0.33) at −0.25 eV."]}, "run_times": {"this_property": ["Our DFT code, r²SCAN single point with density of states (8 atoms, 384 k-points, 2,475-point k-mesh for the density of states): 14 s on 16 vCPUs (AMD EPYC)."]}}